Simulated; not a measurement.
{"formula": "BiTeSe", "space_group": "C2/m", "property": "surface energy and band edges", "of": {"face": "(0 0 1)", "termination": "BiTe, with Se at 0.17 Å beneath it as cut"}, "method": {"name": "r²SCAN+rVV10 on a slab, with HSE06 for the band edges that are marked so", "program": "dft", "known_error": "In our tests on ten faces, ionisation energies were on average 0.4 eV off in HSE06 and 0.8 in r²SCAN, and up to 1.1 and 1.7 too low (MgO), and seven faces' affinities 0.3 and 0.4 eV off on average, and up to 0.9 and 1.2; the surface energy is untested."}, "notes": ["The cut breaks 2.9 Te–Te (2.83 Å) bonds per nm², besides 5.8 Bi–Se (3.42 Å) contacts, for the two new faces together.", "The slab is bare and stoichiometric. A learned potential (PET-OMat) chose its cut and starting positions, from which r²SCAN+rVV10 relaxed it, with its middle held. A reconstruction may have been missed.", "The remaining notes are on the crystal's structure and ground state.", "The ground state's two gaps alone don't show whether spin–orbit coupling has inverted the bands.", "Without spin–orbit coupling, the gap in r²SCAN+rVV10 of a compound of Pb, Bi or Po can be far wider than the real one, as it is in PbTe and Bi₂Te₃.", "With spin–orbit coupling a gap in r²SCAN+rVV10 is usually too narrow, unless the bands are inverted, so it needn't be nearer the real one than the gap without."], "caution": "Some of these results are doubtful; see the notes after them.", "values": {"surface_energy_J_per_m2": 0.32, "ionisation_energy_eV": 4.7, "electron_affinity_eV": 4.33, "ionisation_energy_hse06_eV": 4.8, "electron_affinity_hse06_eV": 4.13, "gap_at_face_eV": 0.37, "tensile_surface_stress_averaged_over_directions_N_per_m": 0.8, "outer_atoms_move_out_from_slab_middle_A": {"Bi": -0.32, "Te": -0.28}}, "structure": {"cell": {"a": 15.95, "b": 4.333, "c": 5.95, "beta": 106.44}, "sites": [["Bi", "4i", 0.1621, 0, 0.2492], ["Te", "4i", 0.4809, 0, 0.7525], ["Se", "4i", 0.2086, 0, 0.7227]], "relaxed_in": "r²SCAN+rVV10", "starting_structure": "a calculated one from the Alexandria database", "slab": {"atoms": 24, "thickness_A": 22.8, "surface_cell": {"a": 4.33, "b": 8.26, "gamma": 74.8}}}, "ground_state": {"method": "r²SCAN+rVV10", "program": "dft", "energy_above_hull_meV_per_atom": 52, "magnetic_order": "none"}, "notes_on_the_results": {"notes": ["The surface stress isn't converged with thickness: a thinner slab gives 0.5 N/m.", "The values leave out spin–orbit coupling, which takes the crystal's gap from 0.37 to 0.22 eV, and can move both band edges. If it inverts the bands, the real face may have states that cross the gap."]}, "run_times": {"this_property": ["The learned potential PET-OMat, first guess at the structure, which DFT may not use (6 atoms): 10 s on 4 vCPUs (AMD EPYC).", "The learned potential PET-OMat, screening and relaxations of candidate slabs, 3 runs (at most 128 atoms): from 38 s (1 face) to 1.9 min (14 faces) on 16 vCPUs (AMD EPYC), summing to 3.6 min.", "r²SCAN+rVV10 relaxation in a fixed cell (18 atoms, 18 k-points, cell with vacuum, 8 steps): 1.9 min on 4 vCPUs (Intel Xeon 6975P-C).", "r²SCAN+rVV10 relaxation in a fixed cell, 8 runs (cell with vacuum): from 36 s (24 atoms, 18 k-points, 4 steps) to 5.0 min (42 atoms, 27 k-points, 11 steps) on 16 vCPUs (Intel Xeon), summing to 13 min.", "r²SCAN+rVV10 single point, 6 runs: from 14 s (6 atoms, 168 k-points) to 50 s (18 atoms, 28 k-points, cell with vacuum) on 4 vCPUs, summing to 3.0 min.", "r²SCAN+rVV10 single point, 9 runs: from 19 s (30 atoms, 8 k-points, cell with vacuum) to 2.3 min (42 atoms, 52 k-points, cell with vacuum) on 16 vCPUs (Intel Xeon), summing to 6.3 min.", "r²SCAN+rVV10 single point with band energies, 3 runs (cell with vacuum): from 60 s (24 atoms, 28 k-points, bands at 35 k-points) to 84 s (42 atoms, 14 k-points, bands at 21 k-points) on 16 vCPUs (Intel Xeon), summing to 3.5 min.", "r²SCAN+rVV10 single point with band energies, 2 runs (6 atoms, bands at 1 k-point): 8 s (100 k-points) and 9 s (135 k-points) on 4 vCPUs (Intel Xeon).", "HSE06 single point with band energies (6 atoms, 100 k-points, bands at 8 k-points): 27 s on 16 vCPUs (AMD EPYC).", "HSE06 single point, 3 runs (8 k-points, cell with vacuum): from 53 s (18 atoms) to 4.0 min (30 atoms) on 16 vCPUs (Intel Xeon), summing to 6.0 min.", "Together these used 9.0 vCPU-hours.", "These runs were for 4 cuts of its faces together."]}}